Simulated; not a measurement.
{"film": "fluorosilicate glass (SiOF) with 7% F", "guest": "Rh", "method": "Plane-wave PAW DFT in our DFT code, at Γ, in fixed periodic cells with one added atom of the guest. Many starts were proposed by a learned potential, and r²SCAN found every structure here, with a cutoff of 330 eV, coarse grids and a held total spin. Energies are single points at those structures, with a free spin and the program's search for lower electronic states, in r²SCAN, r²SCAN+rVV10 and PBEsol at 570 eV, and in HSE06 and DD-PBE0 at 510 eV. (The cutoffs are smooth, and the program's warnings quote their upper ends, 10% higher.) Another method may prefer another site, spin or path than r²SCAN's. DD-PBE0 is PBE0 with 1/ε∞ of exact exchange, here 0.48. A full shell with a wide gap was tested for a magnetic state only in r²SCAN. There is no spin–orbit coupling, and no thermal or zero-point term. A cell's highest filled and lowest empty Kohn–Sham levels are given where they lie at the guest, shifted for its images, which can put them outside the gap.", "cells": "The film is modelled by 5 periodic cells, with no surface, which were chosen from 12 for a low energy and a wide gap. Each was built from chosen groups, with no dangling bond, by Wooten, Winer and Weaire's bond switching on our own rough springs, at a chosen 2.1 g/cm³, so its chemistry is assumed, and a deposited film has more defects. The learned potential PET-MAD-S 1.6 then relaxed each, with or without a brief anneal, and kept whichever of 50 or more local disturbances lowered it, and r²SCAN+rVV10 relaxed it to zero stress. This record uses 3 of them.", "check_against_measurements": "We found no measured energy of solution or charge level to check these against. Ten ions' bonds in silica, two silicate glasses and As₂Se₃ were a mean of 3.7% from those in X-ray absorption, and mostly too long, which missed our mark of 3%. The measured ions have compensating charges nearby, which these lack, and six are in a glass of another composition.", "known_errors": "Cells scatter by a median 0.14 eV, and in 10 trials another seed's first search moved the stablest energy by a mean of 0.15 eV (each about 6% of a typical one), and at worst by 0.65 eV. In cells four times as large, 9 energies at charge +1 moved by a mean of 0.02 eV (about 1%), 16 at +2 by 0.10 eV (2%), and 10 at higher charges by 0.25 eV (5%), and at worst by 0.53 eV. About a tenth of charged sites have a potential that is centred away from the guest, and can be further off. VASP's r²SCAN, at the same structures, differed from 21 energies of solution by a mean of 0.04 eV (1.5%). A search twice as hard found a site over 0.1 eV lower for 16 of 81 charges, and ended that much higher for 3. Real films have rarer and deeper sites, and other defects, than a few small cells do, and their density may differ.", "film_alone": {"atoms_in_a_cell": {"Si": 36, "F": 8, "O": 68}, "density_g_per_cm3": 2.2, "r²SCAN_permittivity_at_Γ_as_a_median_of_three_cells": {"static": 3.58, "optical": 2.07}, "gap_at_Γ_eV": {"r²SCAN": 6.57, "r²SCAN+rVV10": 6.45, "PBEsol": 5.86, "HSE06": 7.68, "DD-PBE0": 10.86}}, "definitions": "An energy of solution is that of moving one atom from its own crystal (fcc Rh, relaxed in each semilocal method on a dense mesh), or from the vacuum, to the lowest site found in a cell. Any electrons go to or from the middle of that method's gap. A real contact sets another Fermi level, and each eV higher adds the charge × 1 eV, so a negative energy needn't mean that the metal dissolves. A charge is the whole cell's, and needn't be the guest's oxidation state. Its images are corrected by Kumagai and Oba's scheme. Charges from −1 to +3 were tried. A learned potential relaxed over 100 starts in a cell, in its voids and its bonds, and at each charge r²SCAN relaxed the lowest few and some others. The guest replaces no atom, so a slow reaction with the film could end lower. A charge has values only if r²SCAN leaves no loose electron, hole or spin in the film in at least half of the cells, though the film's own bonds may take up or give a pair of electrons. A level under 0 or over the gap lies in a band. Two of the film's atoms count as bonded up to 0.33 Å over their covalent radii's sum, unless both are Si, Ge, B or P and they share two or more N, O or C neighbours. A bond is listed as broken or made only if their distance also changes by over 0.5 Å, and a metal's contacts with metals, Si or Ge aren't listed.", "stablest_charge_at_mid-gap": {"r²SCAN": "+1", "r²SCAN+rVV10": "+1", "PBEsol": "0", "HSE06": "+1", "DD-PBE0": "+1"}, "its_mean_energy_of_solution_eV": {"from_its_crystal": {"r²SCAN": 3.72, "r²SCAN+rVV10": 3.7, "PBEsol": 4.67}, "from_the_free_atom": {"r²SCAN": -1.69, "r²SCAN+rVV10": -2.09, "PBEsol": -2.0, "HSE06": -1.52, "DD-PBE0": -2.01}}, "references'_moments_μB": {"the_free_atom": 3.0}, "mean_charge_levels_over_the_valence_edge_eV": {"r²SCAN": {"+3/+2": -1.64, "+2/+1": 0.6, "+1/0": 3.76, "0/−1": 4.71}, "r²SCAN+rVV10": {"+3/+2": -1.61, "+2/+1": 0.63, "+1/0": 3.75, "0/−1": 4.69}, "PBEsol": {"+3/+2": -1.42, "+2/+1": 0.95, "+1/0": 2.74, "0/−1": 3.9}, "HSE06": {"+3/+2": -1.1, "+2/+1": 1.39, "+1/0": 4.79, "0/−1": 5.69}, "DD-PBE0": {"+3/+2": 0.2, "+2/+1": 3.03, "+1/0": 7.41, "0/−1": 8.06}}, "methods_agree_on": {"the_stablest_charge": false, "the_sign_from_its_crystal": true, "the_sign_from_the_free_atom": true}, "by_charge": {"−1": {"mean_from_its_crystal_eV": {"r²SCAN": 5.62, "r²SCAN+rVV10": 5.7, "PBEsol": 5.64}, "mean_from_the_free_atom_eV": {"r²SCAN": 0.22, "r²SCAN+rVV10": -0.09, "PBEsol": -1.03, "HSE06": 1.28, "DD-PBE0": 2.6}, "r²SCAN_lowest_sites": {"cell 1": {"from_its_crystal_eV": 5.83, "charge_correction_in_that_eV": 0.43, "film's_bonds_changed": {"broken": {"Si–O": 1}}, "neighbours_Å": "O 2.00, Si 2.17, O 2.34", "guest's_Bader_charge_e": -0.49, "cell's_moment_μB": 0, "highest_filled_level": {"over_the_film's_valence_edge_eV": 5.44, "share_on_the_guest": 0.82}, "atoms_within_3.6_Å_of_the_guest_xyz": "O -1.30 1.51 0.22; Si 1.20 1.45 -1.06; O 1.14 -2.04 0.00; O -0.52 -1.95 2.04; Si 0.93 -2.45 1.57; Si -1.14 2.64 1.31; O 2.83 1.05 -1.22; O 0.78 1.68 -2.69; O 1.25 3.05 -0.59; O 2.43 1.16 2.04; O 0.21 0.22 3.37; Si -0.94 -0.88 3.19; Si 1.10 1.50 2.90; O 0.24 2.66 2.20; O -0.02 -0.71 -3.44; O -2.32 -0.22 2.73"}, "cell 2": {"from_its_crystal_eV": 5.55, "charge_correction_in_that_eV": 0.44, "film's_bonds_changed": {"broken": {"Si–O": 1}}, "neighbours_Å": "O 2.02, O 2.14, Si 2.16, Si 2.37", "guest's_Bader_charge_e": -0.55, "cell's_moment_μB": 0, "highest_filled_level": {"over_the_film's_valence_edge_eV": 4.36, "share_on_the_guest": 0.82}, "lowest_empty_level": {"over_the_film's_valence_edge_eV": 7.19, "share_on_the_guest": 0.31}, "atoms_within_3.6_Å_of_the_guest_xyz": "O 0.76 0.44 -1.82; O -0.75 -0.89 1.80; Si 0.24 -1.95 -0.89; Si 0.83 -0.19 2.21; Si -1.27 -2.39 1.34; O -0.29 -3.06 0.23; F 2.42 -0.01 1.93; F -1.18 2.75 -0.86; O 0.40 1.28 2.84; O -0.75 -2.14 -2.19; F 1.67 -2.47 -1.37; O 2.83 1.94 0.11; Si 0.65 1.00 -3.28"}, "cell 3": {"from_its_crystal_eV": 5.49, "charge_correction_in_that_eV": 0.44, "film's_bonds_changed": "none", "neighbours_Å": "O 2.04, O 2.10, Si 2.23, Si 2.40", "guest's_Bader_charge_e": -0.55, "cell's_moment_μB": 0, "highest_filled_level": {"over_the_film's_valence_edge_eV": 4.75, "share_on_the_guest": 0.83}, "atoms_within_3.6_Å_of_the_guest_xyz": "O -0.09 -0.77 1.89; O 0.25 1.00 -1.83; Si 1.73 -0.62 1.26; Si 0.33 2.27 -0.69; O -2.41 1.13 1.16; O 1.34 2.70 0.57; O -1.20 2.82 -0.50; Si 1.31 0.25 -2.82; O 3.18 -0.37 0.43; Si -1.11 -1.83 2.50; O 2.09 0.26 2.61; O 0.58 -1.15 -3.12; O 2.02 -2.23 1.65; O 2.77 0.15 -2.16; Si -2.47 2.57 0.45"}}}, "0": {"mean_from_its_crystal_eV": {"r²SCAN": 4.2, "r²SCAN+rVV10": 4.23, "PBEsol": 4.67}, "mean_from_the_free_atom_eV": {"r²SCAN": -1.21, "r²SCAN+rVV10": -1.56, "PBEsol": -2.0, "HSE06": -0.57, "DD-PBE0": -0.04}, "r²SCAN_lowest_sites": {"cell 1": {"from_its_crystal_eV": 4.29, "film's_bonds_changed": "none", "neighbours_Å": "O 2.07, O 2.21, Si 2.32", "guest's_Bader_charge_e": 0.05, "cell's_moment_μB": 1.0, "guest's_Hirshfeld_moment_μB": 0.94, "highest_filled_level": {"over_the_film's_valence_edge_eV": 3.22, "share_on_the_guest": 0.86}, "lowest_empty_level": {"over_the_film's_valence_edge_eV": 4.52, "share_on_the_guest": 0.82}, "atoms_within_3.6_Å_of_the_guest_xyz": "O -0.70 1.94 -0.19; O 0.82 -2.05 0.09; Si 0.88 1.90 -1.00; O 2.46 1.32 -1.06; O -0.76 -2.01 2.17; Si 0.67 -2.52 1.66; O 2.12 1.22 2.06; Si -1.14 2.78 1.14; O -0.44 -0.39 -3.19; O 0.43 1.99 -2.59; O -0.07 0.27 3.28; Si 1.97 -2.55 -0.99; O 2.95 -1.34 -1.33; Si 0.85 1.57 3.01; O 0.00 2.73 2.29; Si -1.20 -0.88 3.25"}, "cell 2": {"from_its_crystal_eV": 4.29, "film's_bonds_changed": {"broken": {"Si–O": 1}}, "neighbours_Å": "O 1.92, O 2.15, Si 2.20", "guest's_Bader_charge_e": -0.03, "cell's_moment_μB": 1.0, "guest's_Hirshfeld_moment_μB": 0.87, "highest_filled_level": {"over_the_film's_valence_edge_eV": 2.68, "share_on_the_guest": 0.83}, "lowest_empty_level": {"over_the_film's_valence_edge_eV": 4.09, "share_on_the_guest": 0.8}, "atoms_within_3.6_Å_of_the_guest_xyz": "O 1.36 -1.28 -0.47; O -1.62 1.32 0.52; Si -1.29 -1.77 0.22; O 0.46 2.87 0.41; O -2.66 -1.13 0.93; Si 2.91 -0.95 -0.59; Si -3.00 0.43 0.86; Si -1.11 2.88 0.78; O -1.68 -2.43 -1.23; O -0.92 -3.00 1.20; O 1.98 -0.41 2.82; O 3.19 0.48 -1.30"}, "cell 3": {"from_its_crystal_eV": 4.0, "film's_bonds_changed": {"broken": {"Si–O": 1}}, "neighbours_Å": "O 1.99, Si 2.22, F 2.24, O 2.45, O 2.65", "guest's_Bader_charge_e": 0.07, "cell's_moment_μB": 1.0, "guest's_Hirshfeld_moment_μB": 0.91, "highest_filled_level": {"over_the_film's_valence_edge_eV": 2.58, "share_on_the_guest": 0.75}, "lowest_empty_level": {"over_the_film's_valence_edge_eV": 4.4, "share_on_the_guest": 0.8}, "atoms_within_3.6_Å_of_the_guest_xyz": "O 1.84 0.73 0.17; Si 0.35 0.17 2.18; F -2.01 -0.92 -0.33; O -1.06 2.04 -0.85; O -0.38 0.26 -2.62; O 1.60 -0.78 2.58; Si -0.87 1.80 -2.46; F 0.71 1.67 2.62; Si 2.28 2.24 0.31; O -0.81 -0.24 3.25; Si -0.54 3.35 0.00; O 1.04 3.31 0.16"}}}, "+1": {"mean_from_its_crystal_eV": {"r²SCAN": 3.72, "r²SCAN+rVV10": 3.7, "PBEsol": 4.86}, "mean_from_the_free_atom_eV": {"r²SCAN": -1.69, "r²SCAN+rVV10": -2.09, "PBEsol": -1.81, "HSE06": -1.52, "DD-PBE0": -2.01}, "r²SCAN_lowest_sites": {"cell 1": {"from_its_crystal_eV": 3.68, "charge_correction_in_that_eV": 0.41, "film's_bonds_changed": "none", "neighbours_Å": "O 2.35, O 2.37, F 2.42, O 2.54, O 2.66", "guest's_Bader_charge_e": 0.78, "cell's_moment_μB": 2.0, "guest's_Hirshfeld_moment_μB": 1.84, "highest_filled_level": {"over_the_film's_valence_edge_eV": 1.43, "share_on_the_guest": 0.9}, "lowest_empty_level": {"over_the_film's_valence_edge_eV": 3.51, "share_on_the_guest": 0.9}, "atoms_within_3.6_Å_of_the_guest_xyz": "O 1.07 0.19 2.08; O -0.66 0.21 -2.27; F 0.75 -2.17 -0.75; O -1.92 -1.33 1.00; O 2.66 -0.04 0.07; Si 2.56 -0.36 1.66; Si -1.95 -0.83 -2.39; Si -3.16 -0.45 0.38; O -3.00 -0.43 -1.23; O -3.12 1.02 1.00; O -1.38 -2.32 -2.15; O -0.78 1.87 2.81; Si 0.66 1.29 3.23; Si 0.03 -3.04 -1.90"}, "cell 2": {"from_its_crystal_eV": 3.72, "charge_correction_in_that_eV": 0.41, "film's_bonds_changed": "none", "neighbours_Å": "O 2.25, O 2.35, O 2.35, F 2.48", "guest's_Bader_charge_e": 0.78, "cell's_moment_μB": 2.0, "guest's_Hirshfeld_moment_μB": 1.84, "highest_filled_level": {"over_the_film's_valence_edge_eV": 1.66, "share_on_the_guest": 0.91}, "lowest_empty_level": {"over_the_film's_valence_edge_eV": 3.65, "share_on_the_guest": 0.89}, "atoms_within_3.6_Å_of_the_guest_xyz": "O 1.89 0.32 1.18; O -1.13 -1.78 1.04; O -2.31 -0.14 -0.46; F 1.44 -1.64 -1.18; F 0.06 0.12 2.94; Si -2.63 -1.34 0.59; O -1.67 1.24 -2.51; O 2.86 1.10 -1.14; Si 1.62 0.34 2.82; Si 3.27 0.54 0.31; Si -2.95 0.76 -1.67"}, "cell 3": {"from_its_crystal_eV": 3.76, "charge_correction_in_that_eV": 0.4, "film's_bonds_changed": "none", "neighbours_Å": "O 2.40, O 2.45, O 2.48, O 2.49, O 2.54, O 2.56", "guest's_Bader_charge_e": 0.73, "cell's_moment_μB": 2.0, "guest's_Hirshfeld_moment_μB": 1.78, "highest_filled_level": {"over_the_film's_valence_edge_eV": 1.5, "share_on_the_guest": 0.88}, "lowest_empty_level": {"over_the_film's_valence_edge_eV": 3.65, "share_on_the_guest": 0.85}, "atoms_within_3.6_Å_of_the_guest_xyz": "O 0.35 0.98 2.16; O 0.92 -1.44 1.75; O -2.31 -0.90 -0.02; O -1.03 1.75 -1.45; O 2.09 -0.26 -1.42; O -1.01 -0.67 -2.25; Si -1.92 -1.72 -1.39; Si -0.77 0.85 -2.79; Si 0.92 -0.33 2.95; O -0.98 2.84 0.91; Si 2.14 1.08 -2.34; O -1.06 -3.04 -1.07; Si -0.14 2.55 2.26; Si -1.17 3.18 -0.66; O 0.77 1.10 -3.20; Si 2.62 -1.81 -1.42; Si 1.92 -2.65 1.25; O 2.25 2.35 -1.35"}}}, "+2": {"mean_from_its_crystal_eV": {"r²SCAN": 6.41, "r²SCAN+rVV10": 6.3, "PBEsol": 6.85}, "mean_from_the_free_atom_eV": {"r²SCAN": 1.0, "r²SCAN+rVV10": 0.51, "PBEsol": 0.17, "HSE06": 0.93, "DD-PBE0": 0.38}, "r²SCAN_lowest_sites": {"cell 1": {"from_its_crystal_eV": 6.36, "charge_correction_in_that_eV": 1.72, "film's_bonds_changed": "none", "neighbours_Å": "O 2.07, O 2.07, O 2.09, O 2.12", "guest's_Bader_charge_e": 1.12, "cell's_moment_μB": 1.0, "guest's_Hirshfeld_moment_μB": 0.89, "highest_filled_level": {"over_the_film's_valence_edge_eV": -1.4, "share_on_the_guest": 0.72}, "lowest_empty_level": {"over_the_film's_valence_edge_eV": 0.32, "share_on_the_guest": 0.83}, "atoms_within_3.6_Å_of_the_guest_xyz": "O 0.53 1.61 1.18; O 0.05 1.16 -1.72; O 0.13 -1.46 1.49; O -0.75 -1.81 -0.82; Si -1.09 -2.33 0.73; O -1.70 0.58 2.09; O 1.19 -1.09 -2.37; O 2.80 0.67 0.28; Si 2.12 1.27 1.62; Si -0.83 1.95 2.14; Si 1.06 0.44 -2.90; Si 0.30 -2.39 -2.00; O -2.22 2.19 -0.89; O -2.48 -1.74 1.21; Si -1.02 2.46 -1.92; Si 1.08 -1.27 2.86; O 1.94 0.07 2.70"}, "cell 2": {"from_its_crystal_eV": 6.55, "charge_correction_in_that_eV": 1.73, "film's_bonds_changed": "none", "neighbours_Å": "O 2.02, O 2.09, O 2.10, F 2.12", "guest's_Bader_charge_e": 1.17, "cell's_moment_μB": 1.0, "guest's_Hirshfeld_moment_μB": 0.93, "highest_filled_level": {"over_the_film's_valence_edge_eV": -1.45, "share_on_the_guest": 0.72}, "lowest_empty_level": {"over_the_film's_valence_edge_eV": 0.17, "share_on_the_guest": 0.86}, "atoms_within_3.6_Å_of_the_guest_xyz": "O 1.83 -0.87 0.01; O 1.19 1.14 -1.29; O -0.92 -1.59 1.02; F -1.64 1.34 0.05; Si 2.18 -0.20 -1.51; O 0.07 -2.74 -1.07; O 2.09 0.83 1.95; O -1.69 0.47 2.41; Si 2.69 -0.58 1.44; Si -1.35 -1.11 2.59; Si -0.56 -3.13 0.35; Si -2.59 1.33 1.39; O 1.60 -1.23 -2.56; F -1.39 -1.03 -2.94; O -3.18 -0.70 -1.20; Si 1.16 2.78 -1.76"}, "cell 3": {"from_its_crystal_eV": 6.32, "charge_correction_in_that_eV": 1.7, "film's_bonds_changed": "none", "neighbours_Å": "O 2.07, O 2.09, O 2.20, O 2.23, O 2.34", "guest's_Bader_charge_e": 1.14, "cell's_moment_μB": 1.0, "guest's_Hirshfeld_moment_μB": 0.87, "highest_filled_level": {"over_the_film's_valence_edge_eV": -1.4, "share_on_the_guest": 0.61}, "lowest_empty_level": {"over_the_film's_valence_edge_eV": 0.42, "share_on_the_guest": 0.66}, "atoms_within_3.6_Å_of_the_guest_xyz": "O -2.01 0.46 0.15; O 2.09 -0.08 0.05; O -0.71 -0.25 2.07; O 0.33 0.10 -2.21; O 0.88 2.15 0.30; Si -2.33 -0.23 1.65; Si 2.38 1.51 0.48; O -0.81 -2.86 0.74; Si -2.39 1.70 -0.92; Si 2.62 -1.63 -0.37; O -1.56 -1.55 -2.20; Si -1.20 -0.15 -2.88; O 1.71 -2.65 0.43; O -1.36 2.91 -0.72; O -2.16 1.04 -2.36; Si 1.74 -0.51 -2.90; O 2.30 -1.67 -1.95; Si -0.04 3.52 0.00"}}}, "+3": {"mean_from_its_crystal_eV": {"r²SCAN": 11.33, "r²SCAN+rVV10": 11.13, "PBEsol": 11.2}, "mean_from_the_free_atom_eV": {"r²SCAN": 5.92, "r²SCAN+rVV10": 5.34, "PBEsol": 4.52, "HSE06": 5.87, "DD-PBE0": 5.61}, "r²SCAN_lowest_sites": {"cell 1": {"from_its_crystal_eV": 11.29, "charge_correction_in_that_eV": 3.84, "film's_bonds_changed": "none", "neighbours_Å": "O 2.02, O 2.09, O 2.09, O 2.10, O 2.12, O 2.22", "guest's_Bader_charge_e": 1.42, "cell's_moment_μB": 0, "lowest_empty_level": {"over_the_film's_valence_edge_eV": -1.52, "share_on_the_guest": 0.62}, "atoms_within_3.6_Å_of_the_guest_xyz": "O -0.32 1.33 -1.49; O -0.32 1.39 1.54; O 0.54 -0.94 -1.79; O 1.88 0.75 0.55; O -0.29 -1.40 1.57; O -1.51 -1.53 -0.54; Si 1.30 1.33 2.03; Si 0.48 0.49 -2.73; Si -0.48 -2.28 -1.66; Si -1.70 -2.15 1.01; O 1.34 0.09 3.06; Si 0.48 -1.28 3.08; Si -1.62 2.48 -1.66; Si -1.68 1.87 2.48; O -2.81 2.11 -0.66"}, "cell 2": {"from_its_crystal_eV": 11.57, "charge_correction_in_that_eV": 3.79, "film's_bonds_changed": "none", "neighbours_Å": "O 2.00, O 2.06, O 2.07, F 2.12, O 2.36, O 2.54", "guest's_Bader_charge_e": 1.45, "cell's_moment_μB": 0, "lowest_empty_level": {"over_the_film's_valence_edge_eV": -1.82, "share_on_the_guest": 0.63}, "atoms_within_3.6_Å_of_the_guest_xyz": "O -0.66 -1.21 1.45; O 2.02 -0.13 0.39; O 0.39 -1.94 -0.60; F -0.75 1.83 0.78; O 1.33 1.48 -1.28; O -2.42 -0.12 -0.73; Si 2.53 0.34 -1.18; Si -0.22 -2.72 0.78; F -0.95 -0.53 -2.71; O 2.15 -0.87 -2.14; Si -1.02 -0.69 3.10; Si -2.33 0.18 -2.39; Si 1.41 -2.30 -1.98; Si -2.00 1.90 1.90; O -1.38 0.87 2.97; Si 3.07 -0.09 1.76"}, "cell 3": {"from_its_crystal_eV": 11.14, "charge_correction_in_that_eV": 3.77, "film's_bonds_changed": "none", "neighbours_Å": "O 2.04, O 2.05, O 2.08, O 2.13, O 2.18", "guest's_Bader_charge_e": 1.43, "cell's_moment_μB": 0, "lowest_empty_level": {"over_the_film's_valence_edge_eV": -1.88, "share_on_the_guest": 0.63}, "atoms_within_3.6_Å_of_the_guest_xyz": "O -1.96 0.56 0.12; O 0.76 1.90 0.15; O 2.07 -0.18 0.04; O -0.66 -0.13 2.02; O 0.30 0.12 -2.15; O -0.71 -2.58 0.58; Si 2.37 1.43 0.43; Si -2.31 -0.10 1.64; O -1.57 -1.51 -2.21; Si -2.44 1.75 -0.99; Si -1.23 -0.12 -2.91; Si 2.66 -1.72 -0.46; O 1.81 -2.77 0.36; O -1.40 2.97 -0.83; Si 1.72 -0.47 -2.90; O -2.19 1.06 -2.41; Si -0.10 3.44 -0.01; O 2.24 -1.70 -2.01; O -2.93 -1.52 1.39"}}}}, "run_times": ["the guest's starting places, by geometry alone, 3 runs: 12 to 15 s each on 4 vCPUs (AMD EPYC).", "relaxations with a learned potential, and not DFT, 30 runs (113 atoms): 5 to 27 s each on one shared H100.", "relaxations at each charge, in r²SCAN at the searches' cutoff, in our DFT code, 3 runs (113 atoms): 8,564 to 12,285 s each on 16 vCPUs (Intel Xeon).", "single points in r²SCAN, then r²SCAN+rVV10, then PBEsol, with the search for lower states, in our DFT code, 18 runs (112 to 113 atoms): 63 to 527 s each on 8 vCPUs (AMD EPYC, Intel Xeon).", "single points in HSE06, then DD-PBE0, with the search for lower states, in our DFT code, 3 runs (112 atoms): 13 to 17 s each on one H200.", "single points in HSE06, then DD-PBE0, with the search for lower states, in our DFT code, 15 runs (113 atoms): 31 to 69 s each on one H100.", "relaxations of the film with the guest taken out, in r²SCAN at the searches' cutoff, in our DFT code, 3 runs (112 atoms): 292 to 406 s each on 4 vCPUs (AMD EPYC).", "relaxations at each charge, in r²SCAN at the searches' cutoff, in our DFT code (113 atoms): 1,091 s on 4 vCPUs (AMD EPYC).", "the free atom in r²SCAN, in our DFT code (1 atoms): 34 s on 8 vCPUs (AMD EPYC).", "the free atom in r²SCAN+rVV10, in our DFT code (1 atoms): 91 s on 8 vCPUs (Intel Xeon).", "the free atom in PBEsol, in our DFT code (1 atoms): 21 s on 8 vCPUs (AMD EPYC).", "the free atom in HSE06, in our DFT code (1 atoms): 59 s on 8 vCPUs (Intel Xeon).", "the free atom in DD-PBE0, in our DFT code (1 atoms): 242 s on 8 vCPUs (Intel Xeon).", "the guest's own crystal, relaxed in r²SCAN, in our DFT code (1 atoms): 12 s on 8 vCPUs (AMD EPYC).", "the guest's own crystal, relaxed in r²SCAN+rVV10, in our DFT code (1 atoms): 25 s on 8 vCPUs (Intel Xeon).", "the guest's own crystal, relaxed in PBEsol, in our DFT code (1 atoms): 13 s on 8 vCPUs (AMD EPYC)."]}